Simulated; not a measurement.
{"formula": "Sr8Pd3In4N5", "space_group": "Immm", "property": "electric field gradients and quadrupole couplings", "method": {"name": "r²SCAN", "program": "dft", "known_error": "In our tests on 74 crystals, none a known magnet or with a U, 83 quadrupole couplings lay typically 10% from the measured ones, but small ones can be far off, and in four salts with nearly degenerate d orbitals Fe's Mössbauer splittings were mostly 1.6 to 3 times too large."}, "notes": ["The gradients are for atoms at rest. Vzz is the tensor's principal value of largest size. A coupling is the size of eQVzz/h, for the isotope's tabulated quadrupole moment Q (Stone, IAEA, INDC(NDS)-0833, 2021). A site's number counts its element's sites in the structure's order.", "Spin–orbit coupling is left out, which can move the gradients at and beside In. In our tests it moved some heavy elements' by next to nothing, and Bi's in Bi₂Se₃ by over half.", "The gradients are those of the magnetic state, whose order, uneven filling of the orbitals or slight distortion can give a site a gradient or an asymmetry that the structure's symmetry forbids. Where it makes a site's atoms differ, the largest is given. An NQR line leaves out the hyperfine field of that order, which would split it."], "caution": "Some of these results are doubtful; see the notes after them.", "structure": {"cell": {"a": 3.837, "b": 12.646, "c": 19.259}, "sites": [["Sr", "8l", 0, 0.3483, 0.3988], ["Sr", "8l", 0, 0.3551, 0.2161], ["Pd", "2a", 0, 0, 0], ["Pd", "4i", 0, 0, 0.1892], ["In", "4g", 0, 0.3626, 0], ["In", "4i", 0, 0, 0.414], ["N", "2b", 0, 0.5, 0.5], ["N", "8l", 0, 0.1635, 0.1919]], "relaxed_in": "r²SCAN", "starting_structure": "a calculated one from the Open Quantum Materials Database"}, "values": {"sites": {"Sr1": {"Vzz_1e21_V_per_m2": 8.26, "asymmetry": 0.05, "isotope": "87Sr", "quadrupole_coupling_size_MHz": 60.9, "highest_NQR_line_MHz": 10.2}, "Sr2": {"Vzz_1e21_V_per_m2": -2.93, "asymmetry": 0.93, "isotope": "87Sr", "quadrupole_coupling_size_MHz": 21.6, "highest_NQR_line_MHz": 3.34}, "Pd1": {"Vzz_1e21_V_per_m2": null}, "Pd2": {"Vzz_1e21_V_per_m2": null}, "In1": {"Vzz_1e21_V_per_m2": -1.98, "asymmetry": 0.51, "Vzz_axis": "along b", "isotope": "115In", "quadrupole_coupling_size_MHz": 36.9, "highest_NQR_line_MHz": 6.02}, "In2": {"Vzz_1e21_V_per_m2": -5.25, "asymmetry": 0.22, "Vzz_axis": "along c (towards a neighbouring In)", "isotope": "115In", "quadrupole_coupling_size_MHz": 97.9, "highest_NQR_line_MHz": 16.3}, "N1": {"Vzz_1e21_V_per_m2": -1.87, "asymmetry": 0.56, "isotope": "14N", "quadrupole_coupling_size_MHz": 0.924, "highest_NQR_line_MHz": 0.823}, "N2": {"Vzz_1e21_V_per_m2": 1.17, "asymmetry": 0.43, "isotope": "14N", "quadrupole_coupling_size_MHz": 0.578, "highest_NQR_line_MHz": 0.495}}}, "ground_state": {"method": "r²SCAN", "program": "dft", "energy_above_hull_meV_per_atom": 65, "magnetic_order": "ferromagnetic", "kind_of_order_is_decided_in_this_method": false}, "notes_on_the_results": {"notes": ["In 10²¹ V/m², Vzz comes out as −18.9 (asymmetry 0.21) at Pd1 and −23.2 (asymmetry 0.25) at Pd2. That isn't given as a value, since it's what is left of large parts that cancel, on which our codes have disagreed.", "By Löwdin's projections, In1's p orbital along the axis of Vzz holds 0.67 electrons, and the two across it 0.62 each on average; In2's p orbital along the axis of Vzz holds 0.71 electrons, and the two across it 0.63 each on average. These counts move charge from anions to cations, so they compare only between sites with like neighbours, and to about 0.03 electron. In our tests an imbalance of under 0.2 electron followed the gradient poorly.", "At Sr1, Sr2, N1 and N2, a coarser mesh of k-points may change the gradient by up to a quarter, or by 0.04 × 10²¹ V/m² where it is small.", "Where the asymmetry is near 1, Vzz's sign and axis say little.", "The remaining notes are on the crystal's structure and ground state.", "The magnetic order is undecided, since a rougher run with opposed spins, which are slight within the atomic spheres, ended near or below parallel spins and wasn't followed up. DFT often gives a metal weak moments that the real one lacks, so this one's may not be real."]}, "run_times": {"this_property": ["r²SCAN single point with electric field gradients, 2 runs (20 atoms, spin-polarised): 90 s (216 k-points) and 1.7 min (432 k-points) on 16 vCPUs (Intel Xeon).", "r²SCAN single point (20 atoms, 216 k-points, spin-polarised): 2.5 min on 16 vCPUs (Intel Xeon).", "Together these used 91 vCPU-minutes."]}}